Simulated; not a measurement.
{"formula": "AgPdPt2O6", "space_group": "Cmmm", "property": "relaxed structure and formation energy", "method": {"name": "r²SCAN", "program": "our DFT code", "known_error": "On oxides and halides in our tests, it missed measured formation enthalpies by 0.07 eV per atom and volumes by 1% on average. Its competing phases and elements may have used any of our builds. Put on one zero, their energies agreed within 0.13 meV per atom in nine of ten, but about one magnetic run in fifty ended in another state."}, "notes": ["A learned potential took the relaxation's first steps, and DFT finished it. No distortion of lower symmetry was looked for, except any that an order of spins or orbitals brings, so the crystal may be unstable against one.", "The values with spin–orbit coupling rest on a further run, with no atom moved and the spins started along c. All the others leave it out. In our tests on six compounds, our DFT code and VASP differed by 0.01 eV per atom on average in the coupling's effect on the formation energy.", "The hull is built from a list of measured and predicted phases of these elements, in the same method. Most of those were relaxed by a learned potential and then loosely by DFT, which in a few left the potential's cell as it was.", "In our tests the cohesive energies of 22 transition metals missed by 0.4 eV per atom on average, and a compound carries its elements' errors in proportion.", "The states at the Fermi level are averaged over about 0.1 eV.", "A label such as O1 counts that element's sites, in the structure's order.", "The formation energy is relative to fcc Ag, fcc Pd (ferromagnetic in r²SCAN, unlike the real metal; the moments lower that metal by about 10 meV per Pd atom), fcc Pt and O₂ molecules.", "Our list of phases has no other structure of this formula, so none was compared.", "Without a U, r²SCAN can turn an insulating oxide or halide with moments into a metal.", "r²SCAN can give a metal moments that are too large, or that the real one lacks, and can choose the wrong order."], "caution": "Some of these results are doubtful; see the notes after them.", "values": {"formation_energy_eV_per_atom": -0.58, "energy_above_hull_meV_per_atom": 0, "cohesive_energy_eV_per_atom": 4.12, "band_gap_eV": 0.0, "states_at_fermi_level_per_eV_per_atom": 0.25, "unenhanced_sommerfeld_coefficient_mJ_per_K2_per_mol_of_atoms": 0.59, "density_g_per_cm3": 9.98, "volume_Å3_per_atom": 11.65, "magnetic_order": "ferromagnetic", "kind_of_order_is_decided_in_this_method": false, "net_moment_μB_per_formula_unit": 0.77, "formation_energy_with_spin_orbit_eV_per_atom": -0.596, "band_gap_with_spin_orbit_eV": 0.0, "states_at_fermi_level_with_spin_orbit_per_eV_per_atom": 0.26, "dimensions_of_bonding": 3, "is_polar": false, "nearest_neighbours_Å": {"Pd–O": 1.99, "Pt–O": 2.01, "Ag–O": 2.3}, "neighbours": {"Ag": "8 O (4 at 2.30 and 4 at 2.54 Å) and 2 Ag at 3.12 Å", "Pd": "4 O at 1.99 Å [PdO₄ square, angles 86 to 94°]", "Pt": "6 O (2 at 2.01 and 4 at 2.02 Å) [PtO₆ octahedron, angles 79 to 101°]", "O1": "2 Pt at 2.01 Å (128° apart) and 2 Ag at 2.30 Å", "O2": "1 Pd at 1.99 Å, 2 Pt at 2.02 Å and 1 Ag at 2.54 Å"}, "shortest_distances_of_other_pairs_Å": {"Pd–Pd": 3.12, "Pt–Pt": 3.12, "Ag–Pt": 3.52, "Pd–Pt": 3.52, "Ag–Pd": 3.61}, "lowest_mixture_of_other_formulas": [{"formula": "PtO2", "space_group": "Pnnm", "share_of_atoms": 0.6, "formation_energy_eV_per_atom": -0.625, "structure_is_from": "the Materials Project"}, {"formula": "AgPdO2", "space_group": "P2/m", "share_of_atoms": 0.4, "formation_energy_eV_per_atom": -0.437, "structure_is_from": "the Materials Project"}], "energy_above_that_mixture_meV_per_atom": -30}, "structure": {"cell": {"a": 7.227, "b": 10.328, "c": 3.122}, "sites": [["Ag", "2a", 0, 0, 0], ["Pd", "2b", 0.5, 0, 0], ["Pt", "4f", 0.25, 0.25, 0.5], ["O", "4j", 0, 0.1638, 0.5], ["O", "8p", 0.2022, 0.369, 0]], "relaxed_in": "r²SCAN", "before_relaxation": {"source": "a calculated one from the Open Quantum Materials Database", "space_group": "Cmmm", "cell": {"a": 7.237, "b": 10.292, "c": 3.153}, "sites": [["Ag", "2a", 0, 0, 0], ["Pd", "2b", 0.5, 0, 0], ["Pt", "4f", 0.25, 0.25, 0.5], ["O", "4j", 0, 0.1617, 0.5], ["O", "8p", 0.2051, 0.3702, 0]]}}, "notes_on_the_results": {"notes": ["Through its 8 O, Ag shares edges with 2 Ag, 2 Pd and 8 Pt. Through its 4 O, Pd shares edges with 2 Ag, and corners with 8 Pt. Through its 6 O, Pt shares edges with 4 Ag and 2 Pt, and corners with 4 Pd and 2 Pt (Pt–O–Pt 128°).", "The relaxed crystal is itself among the listed phases, one from OQMD.", "The magnetic order is undecided, since the lowest states are too close to rank with confidence.", "Its electrons could fill whole bands, but these overlap the next by at least 0.75 eV."]}, "run_times": {"relaxation_and_ground_state": ["The learned potential PET-MAD, first guess at the structure, which DFT may not use (10 atoms): 10 s on 4 vCPUs (AMD EPYC).", "Our DFT code, r²SCAN single point, 7 runs (10 atoms): from 9 s (256 k-points, light settings) to 18 s (384 k-points, spin-polarised, light settings) on 4 vCPUs (AMD EPYC), summing to 1.8 min.", "Our DFT code, r²SCAN single point, 8 runs (spin-polarised): from 8 s (10 atoms, 256 k-points, light settings) to 27 s (20 atoms, 384 k-points) on 16 vCPUs (AMD EPYC), summing to 2.1 min.", "Our DFT code, r²SCAN relaxation (10 atoms, 300 k-points, spin-polarised, 5 steps): 13 s on 16 vCPUs (AMD EPYC).", "Our DFT code, r²SCAN single point with band energies (10 atoms, 768 k-points, bands at 322 k-points, spin-polarised): 29 s on 16 vCPUs (AMD EPYC).", "Our DFT code, r²SCAN single point with density of states (10 atoms, 150 k-points, 1,200-point k-mesh for the density of states, spin-polarised): 15 s on 16 vCPUs (AMD EPYC).", "Our DFT code, r²SCAN+SOC single point with density of states (10 atoms, 150 k-points, 1,200-point k-mesh for the density of states): 30 s on 16 vCPUs (AMD EPYC).", "Together these used 65 vCPU-minutes."]}}